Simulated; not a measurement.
{"molecule": "AlH(OH)", "what": "The cross section and rate for the ionisation of hydrido(hydroxo)aluminium by electrons, with its polarisability, in the gas", "formula": "H2AlO", "ligands": {"OH": "hydroxo"}, "about": "Each species is calculated as one molecule in vacuum, in its lowest form found. Molecules are chosen to fill series, and some have never been made.", "series": ["The ions of MH(OH), in the gas", "The ions of Al(OH)X, in the gas", "The ions of AlHX, in the gas", "The ions of AlHₙ(OH), in the gas", "The ions of AlH₂₋ₙ(OH)ₙ, in the gas", "The ions of AlH(OH)ₙ, in the gas"], "method": {"structure": "The lowest form found of the neutral, a doublet, from starts that the learned potential OrbMol-v2 proposed. It was relaxed in ωB97X-D3(BJ), in PySCF.", "cross_section": "The binary-encounter-Bethe (BEB) model of Kim and Rudd (Phys. Rev. A 50, 3954), a formula with no fitted constant, on the binding and kinetic energies of Hartree–Fock orbitals from PySCF 2.15.1. Those are in def2-TZVP. The level with the largest share (97%) of the orbital that ωB97X-D3(BJ)'s ion lacks is moved to ωB97M-V's vertical ionisation energy, as is any that lies above that, and the others keep Hartree–Fock's energies, which are often too deep. The rates depend strongly on those levels, so they're rougher than the peak. It's the total over all the ions that a collision gives, but leaves out excitation followed by autoionisation. Orbitals of like energies are listed together. Atoms beyond Ne have that basis uncontracted, and SBKJC core potentials, after Huo and Kim (Chem. Phys. Lett. 319, 576). Ionisation from those cores is left out.", "on_G₀W₀'s_levels": "The same sum, on ωB97X-D3(BJ)'s orbitals in that basis, with their binding energies from PySCF's G₀W₀ (density-fitted, by analytic continuation), and with no level moved. Each estimates a band of the photoelectron spectrum, without spin–orbit coupling, though beyond about 20 eV a real band often breaks up into satellites. Levels that DFT puts deeper than 40 eV only keep DFT's energies, and are marked so. A level's make-up is Löwdin's, in the free atoms' orbitals. Each spin has levels of its own, which only roughly stand for the ion's multiplets.", "dipole_and_polarisability": "ωB97M-V without its VV10 term, in PySCF, with all electrons in x2c-TZVPPall and diffuse functions. The polarisability is the electronic part alone, from the dipole in small static fields."}, "checks_against_measurements": ["On 13 measured peak cross sections of main-group molecules (etchants, CO2 and halides of Si, Ga, Ge and Sn), BEB on Hartree–Fock's levels is off by a mean of 1.54 Å² (20.6%), and it misses the limits that were set beforehand (20% in values, 50% in their differences, and 85% of those with the right sign). Its mean signed error is -9.8%, and its largest is 3.71 Å². Its differences between related molecules are 38% off, and 10 of the 11 that are clearly not zero have the right sign. On those 13, BEB on G₀W₀'s levels is off by 22.7%, and misses the limits too. On 7 more (alcohols, oxides of nitrogen and C2H2), which are too few to judge, the two are off by 12.5% and 20.6%, or 16.1% and 19.5% with a rough value for SiMe4.", "The rates, and the cross sections away from the peak, aren't checked.", "On 240 measured photoelectron bands up to 20 eV, of 50 small closed-shell molecules with no metal (matched in order), G₀W₀ is off by a mean of 0.24 eV (1.6%) and at most 1.0 eV, which passes the limit of 3% that was set beforehand. On 58 measured first bands of closed shells, many with heavy atoms, G₀W₀ is off by a mean of 0.15 eV (1.3%) and at most 0.5 eV, which passes the limit of 3% that was set beforehand. Radicals' aren't checked.", "On 16 measured polarisabilities (of hydrides, halides, three metallocenes and OsO4), ωB97M-V is off by a mean of 0.31 Å³ (3.6%), which passes the limit of 6% that was set beforehand, as do its trends. It had no case like this one, so this counts as unchecked."], "vertical_ionisation_energy_eV": {"ωB97M-V": 7.8, "PBE0-D3(BJ)": 8.02, "r²SCAN-D4": 8.03, "B2GP-PLYP-D3(BJ)": 7.9, "CCSD(T)": 7.88}, "Hartree–Fock_orbitals_[binding_eV,kinetic_eV,electrons]": [[8.4, 13.4, 1, "moved to the ionisation energy"], [12.4, 14.4, 1], [13.5, 20.5, 1], [13.5, 54.7, 2], [14.1, 54.0, 1], [14.8, 50.3, 1], [18.6, 47.3, 2], [35.4, 72.2, 2], [558.8, 794.4, 2]], "BEB_cross_section_Å²": {"8 eV": 0.0381, "10 eV": 0.428, "12 eV": 0.767, "15 eV": 1.44, "20 eV": 2.71, "30 eV": 4.28, "50 eV": 5.31, "70 eV": 5.42, "100 eV": 5.15, "200 eV": 3.98, "500 eV": 2.31, "1000 eV": 1.39}, "its_peak": {"eV": 64, "Å²": 5.43}, "BEB_rate_coefficient_for_Maxwellian_electrons_m³_per_s": {"kT = 2 eV": {"value": 4.4e-16, "with_the_methods'_highest_and_lowest_ionisation_energies": [3.8e-16, 4.4e-16]}, "kT = 3 eV": {"value": 2.4e-15, "with_the_methods'_highest_and_lowest_ionisation_energies": [2.1e-15, 2.4e-15]}, "kT = 5 eV": {"value": 1.1e-14, "with_the_methods'_highest_and_lowest_ionisation_energies": [1.1e-14, 1.1e-14]}, "kT = 10 eV": {"value": 4.6e-14, "with_the_methods'_highest_and_lowest_ionisation_energies": [4.5e-14, 4.6e-14]}}, "on_G₀W₀'s_levels": {"G₀W₀_levels_[binding_eV,kinetic_eV,electrons,make-up]": [[8.2, 15.4, 1, "42% Al 3p, 33% Al 3s"], [12.1, 24.7, 1, "42% H 1s, 27% O 2p"], [12.3, 55.7, 2, "92% O 2p"], [12.8, 34.5, 1, "45% O 2p, 33% H 1s"], [12.9, 45.1, 1, "66% O 2p"], [13.5, 35.9, 1, "46% O 2p, 23% H 1s"], [17.5, 47.3, 2, "70% O 2p"], [30.6, 72.8, 2, "74% O 2s"], [522.5, 793.9, 2, "100% O 1s", "DFT's"]], "BEB_cross_section_Å²": {"10 eV": 0.302, "12 eV": 0.602, "15 eV": 1.43, "20 eV": 2.77, "30 eV": 4.42, "50 eV": 5.58, "70 eV": 5.73, "100 eV": 5.46, "200 eV": 4.24, "500 eV": 2.46, "1000 eV": 1.49}, "its_peak": {"eV": 66, "Å²": 5.73}, "BEB_rate_coefficient_for_Maxwellian_electrons_m³_per_s": {"kT = 2 eV": 3.5e-16, "kT = 3 eV": 2.1e-15, "kT = 5 eV": 1.1e-14, "kT = 10 eV": 4.7e-14}, "agreement": "Its first level, at 8.16 eV, is 5% above ωB97M-V's vertical ionisation energy. Its peak is 6% above that on Hartree–Fock's levels, and its rate at kT = 3 eV is 11% below theirs."}, "in_ωB97M-V": {"dipole_moment_D": 1.62, "mean_polarisability_Å³": 6.56}, "atoms_in_ωB97X-D3(BJ)_Å": "Al 0.000 0.000 0.000; H 1.246 -0.999 0.103; O 0.413 1.586 -0.471; H -0.209 2.303 -0.585", "run_times": ["ωB97X-D3(BJ) relaxations of a neutral species, with its vibrations, and its single points in four functionals and with spin–orbit coupling, and its ions at that structure, its Hartree–Fock orbitals and its dipole in small fields, in PySCF (4 atoms): 73 s on 4 vCPUs (AMD EPYC).", "ωB97X-D3(BJ) single points of a neutral and its cation, with the neutral's Hartree–Fock orbitals and G0W0 levels, in PySCF (4 atoms): 16 s on 4 vCPUs (Intel Xeon)."]}